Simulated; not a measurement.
{"formula": "Ho2Fe17C3", "space_group": "R-3m", "property": "Bader charges", "method": {"name": "r²SCAN, with Bader's analysis of the density", "program": "our DFT code", "known_error": "In our tests on ten compounds of lanthanides with 4f in the core, our DFT code's charge on the lanthanide was 0.03 to 0.08 e higher than VASP's, and no other element's differed by more."}, "notes": ["Sites are numbered by element in the order of the structure's list, and are given only where an element's atoms differ by 0.05 e or more.", "A Bader charge is not an oxidation state: in a salt it's usually smaller, and in an alloy it also counts how the atoms share the space.", "Our own script averages the atoms' charges, and gives any maximum of the density on a bond between two like atoms of a non-metal or metalloid to those atoms.", "Electrons between the atoms, as in an electride, count as an atom's unless the density has a maximum there.", "The remaining notes are on the crystal's structure and ground state.", "Ho is calculated as trivalent, with its 4f electrons held in the core, so their moment and levels are left out. Its PAW file is pslibrary's, regenerated with an added f projector that was set by agreement with VASP.", "r²SCAN puts the magnetic metals Cr, Fe and Co too low in energy beside many of their compounds, so one that has been made can seem unstable, most of all where that element is among its competing phases.", "r²SCAN can give a metal moments that are too large, or that the real one lacks, and can choose the wrong order."], "structure": {"cell": {"a": 8.683, "c": 12.533}, "sites": [["Ho", "6c", 0, 0, 0.341], ["Fe", "6c", 0, 0, 0.0964], ["Fe", "9d", 0.5, 0, 0.5], ["Fe", "18f", 0.2834, 0, 0], ["Fe", "18h", 0.163, 0.837, 0.1797], ["C", "9e", 0.5, 0, 0]], "relaxed_in": "r²SCAN", "starting_structure": "a calculated one from the Materials Project"}, "values": {"mean_charges_e": {"Ho": 1.69, "Fe": 0.05, "C": -1.43}, "charges_of_unlike_sites_e": {"Fe1": 0.08, "Fe2": -0.08, "Fe3": 0.09, "Fe4": 0.08}, "mean_basin_volumes_Å3": {"Ho": 14.9, "Fe": 12.4, "C": 10.6}}, "ground_state": {"method": "r²SCAN", "program": "our DFT code", "energy_above_hull_meV_per_atom": 47, "magnetic_order_without_4f_moments": "ferromagnetic"}, "run_times": {"this_property": ["Our DFT code, r²SCAN single point with Bader charges (22 atoms, 400 k-points, spin-polarised): 85 s on 16 vCPUs (AMD EPYC)."]}}